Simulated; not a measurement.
{"material": "amorphous Sc₀.₉Zr₀.₁O₁.₅₅ on Si", "family": "amorphous insulators on silicon, germanium and other cubic channels", "design": {"channel": "Si", "host": "Sc", "guest": "Zr", "share": 0.1, "nitrogen": 0}, "what": "one cell of amorphous Sc₀.₉Zr₀.₁O₁.₅₅", "formula": "Sc36Zr4O62", "method": "Quenched from the melt with the learned potential PET-MAD, which also gave the vibrations, and relaxed with its cell in r²SCAN (our DFT code). The gap with vibrations is from one snapshot, so its difference from the gap at rest is noisy. A gap is at Γ. It passes over one filled level for every 20 anions, and up to as many empty ones that are spread over fewer than ten atoms. The optical permittivity is from r²SCAN in VASP.", "check_against_measurements": {"summary": "This method failed its check, against internal photoemission from one group on 12 channels and photoemission from seven groups on silicon. Between channels, a change in the insulator's conduction edge over the channel's valence edge was 0.68 eV off (root mean square), where 0.5 was allowed and predicting no change gives 0.70. A change of insulator was 0.69 eV off for electrons, against 0.64, and 0.87 for holes, against 0.92. Without silica, both were about twice as far off as predicting no change. Against internal photoemission, the conduction edges of insulators other than silica lay 0.5 eV too low on silicon, on average, and 0.5 eV too high on germanium. Barriers for holes were 0.7 eV too high on average, and Al₂O₃'s and HfO₂'s on silicon 0.9 to 2.3 eV too high. Nine of the alloy channels weren't compared, SiGe among them. The channel's gap, which the barrier for electrons subtracts, is unchecked, as are the density, the permittivity and the bonds.", "properties": {}}, "caveats": ["By our own rule, a cell is partly crystallised if its cations' strongest Bragg peak is over half a perfect crystal's. Glassy ones have 0.15 to 0.4 of it, and some lie between.", "The hybrid's gaps of these glasses can miss those of real films by about 2 eV either way. Silica's is 9.9 eV against a measured 8.9 (Afanas'ev and Stesmans, 2000)."], "quench_ps": 14.4, "partly_crystallised": true, "gap_ev": {"r2scan": 4.074, "hse06": 5.165, "dielectric_dependent_pbe0": 5.811, "dielectric_dependent_pbe0_with_vibrations": 5.494}, "cations": {"Sc": {"anions_around": 6.028, "median_bond_angstrom": 2.113}, "Zr": {"anions_around": 7.0, "median_bond_angstrom": 2.156}}, "largest_force_left_ev_angstrom": 0.027, "structure_from_learned_potential": {"lattice_angstrom": [[10.957, 0.0, 0.0], [0.0, 10.957, 0.0], [0.0, 0.0, 10.957]], "sites_fractional": [["O", 0.5518, 0.5365, 0.8659], ["Sc", 0.663, 0.7144, 0.5824], ["Sc", 0.6964, 0.239, 0.9431], ["O", 0.5344, 0.5575, 0.603], ["Sc", 0.9392, 0.7287, 0.4245], ["O", 0.3104, 0.7038, 0.6089], ["O", 0.245, 0.2884, 0.6239], ["Sc", 0.8898, 0.9567, 0.6154], ["O", 0.0786, 0.9906, 0.6012], ["O", 0.1938, 0.732, 0.0733], ["Sc", 0.3369, 0.9141, 0.9004], ["O", 0.4109, 0.231, 0.0644], ["O", 0.7855, 0.5849, 0.7002], ["O", 0.9426, 0.777, 0.6085], ["Sc", 0.3727, 0.7077, 0.1007], ["Sc", 0.915, 0.7033, 0.1212], ["O", 0.9163, 0.1417, 0.7061], ["O", 0.4017, 0.734, 0.9126], ["Sc", 0.0466, 0.4517, 0.3517], ["O", 0.0702, 0.6348, 0.7365], ["O", 0.1232, 0.791, 0.4429], ["Sc", 0.5864, 0.9531, 0.7484], ["O", 0.2181, 0.0259, 0.9801], ["Zr", 0.9013, 0.446, 0.6107], ["O", 0.1094, 0.3421, 0.9449], ["O", 0.0283, 0.3663, 0.7116], ["O", 0.3237, 0.6701, 0.285], ["O", 0.4199, 0.0281, 0.7877], ["O", 0.7098, 0.895, 0.6084], ["O", 0.5758, 0.2886, 0.7896], ["Sc", 0.4155, 0.6351, 0.7429], ["Sc", 0.6497, 0.9931, 0.4514], ["Sc", 0.8432, 0.9568, 0.253], ["O", 0.5724, 0.0923, 0.6102], ["O", 0.3456, 0.3071, 0.8457], ["O", 0.6242, 0.894, 0.9321], ["O", 0.7718, 0.5962, 0.1687], ["Sc", 0.6478, 0.6859, 0.2897], ["O", 0.9078, 0.8969, 0.8145], ["Sc", 0.1557, 0.7555, 0.2574], ["Zr", 0.5826, 0.9354, 0.1292], ["O", 0.791, 0.1109, 0.5175], ["O", 0.3857, 0.5177, 0.0843], ["O", 0.9577, 0.0918, 0.9732], ["O", 0.1345, 0.1601, 0.7949], ["Sc", 0.1978, 0.3962, 0.7819], ["Sc", 0.9622, 0.2636, 0.8604], ["O", 0.2091, 0.9378, 0.2693], ["Sc", 0.8036, 0.9775, 0.9456], ["Sc", 0.8356, 0.2219, 0.3688], ["Sc", 0.3686, 0.4763, 0.2566], ["O", 0.1792, 0.1931, 0.1487], ["Sc", 0.3078, 0.2774, 0.4457], ["Sc", 0.1545, 0.672, 0.9022], ["O", 0.5393, 0.7859, 0.4594], ["Sc", 0.0858, 0.984, 0.3948], ["O", 0.9832, 0.5502, 0.4932], ["O", 0.4783, 0.0536, 0.2408], ["Sc", 0.6429, 0.4583, 0.7298], ["Sc", 0.5845, 0.7151, 0.9297], ["O", 0.9356, 0.3475, 0.245], ["O", 0.7257, 0.3682, 0.5652], ["O", 0.6954, 0.3392, 0.3042], ["O", 0.2771, 0.5484, 0.8293], ["Sc", 0.56, 0.2153, 0.1986], ["Sc", 0.4291, 0.2074, 0.7048], ["O", 0.8557, 0.3002, 0.0226], ["O", 0.1774, 0.1441, 0.4447], ["Sc", 0.137, 0.779, 0.6283], ["O", 0.5643, 0.761, 0.7431], ["Sc", 0.0031, 0.2097, 0.1311], ["Sc", 0.5766, 0.4004, 0.4423], ["Zr", 0.0848, 0.1873, 0.6079], ["Sc", 0.2421, 0.2117, 0.9723], ["Sc", 0.9116, 0.7062, 0.7777], ["Sc", 0.4587, 0.394, 0.9703], ["O", 0.7977, 0.339, 0.7888], ["O", 0.9594, 0.1019, 0.2742], ["O", 0.4021, 0.907, 0.0782], ["O", 0.2278, 0.4239, 0.367], ["Sc", 0.3029, 0.0466, 0.1664], ["O", 0.7618, 0.6666, 0.4307], ["O", 0.5609, 0.7347, 0.1179], ["Sc", 0.0731, 0.9997, 0.8529], ["O", 0.9794, 0.8272, 0.2441], ["O", 0.8955, 0.9202, 0.4297], ["O", 0.6708, 0.8735, 0.2867], ["O", 0.71, 0.0988, 0.3061], ["Sc", 0.407, 0.6742, 0.4565], ["O", 0.4468, 0.3174, 0.3144], ["O", 0.8075, 0.8671, 0.0887], ["O", 0.5176, 0.5516, 0.3491], ["O", 0.9669, 0.3045, 0.4918], ["Zr", 0.7302, 0.1951, 0.6673], ["O", 0.6673, 0.0965, 0.0637], ["O", 0.9692, 0.6701, 0.9524], ["Sc", 0.7795, 0.4143, 0.1555], ["O", 0.1807, 0.8428, 0.8133], ["O", 0.7114, 0.0866, 0.8187], ["O", 0.6201, 0.3557, 0.0634], ["O", 0.0293, 0.6069, 0.2579], ["O", 0.4643, 0.3039, 0.5485]]}, "structure_after_r2scan": {"lattice_angstrom": [[11.046, 0.012, -0.048], [0.012, 10.813, 0.006], [-0.048, 0.006, 10.978]], "sites_fractional": [["O", 0.552, 0.536, 0.8648], ["Sc", 0.6651, 0.7139, 0.5842], ["Sc", 0.6946, 0.2396, 0.9422], ["O", 0.5368, 0.5595, 0.601], ["Sc", 0.9399, 0.7275, 0.4246], ["O", 0.312, 0.7034, 0.6069], ["O", 0.2419, 0.2905, 0.6234], ["Sc", 0.8913, 0.9561, 0.6159], ["O", 0.0779, 0.9909, 0.5998], ["O", 0.1954, 0.7322, 0.0739], ["Sc", 0.3368, 0.9153, 0.8985], ["O", 0.4071, 0.2327, 0.066], ["O", 0.7859, 0.5857, 0.6998], ["O", 0.9471, 0.7743, 0.6096], ["Sc", 0.3737, 0.7101, 0.1007], ["Sc", 0.9196, 0.7027, 0.1206], ["O", 0.9155, 0.1395, 0.7075], ["O", 0.4027, 0.735, 0.9121], ["Sc", 0.0467, 0.4496, 0.3512], ["O", 0.0737, 0.6278, 0.7374], ["O", 0.1226, 0.7909, 0.4428], ["Sc", 0.5879, 0.9522, 0.7494], ["O", 0.2184, 0.0266, 0.9794], ["Zr", 0.8991, 0.4446, 0.6082], ["O", 0.1077, 0.3474, 0.9413], ["O", 0.0257, 0.3657, 0.7097], ["O", 0.3268, 0.674, 0.2858], ["O", 0.4216, 0.0282, 0.7865], ["O", 0.7144, 0.8932, 0.6147], ["O", 0.575, 0.2893, 0.7907], ["Sc", 0.4165, 0.6353, 0.7422], ["Sc", 0.65, 0.9867, 0.4533], ["Sc", 0.8414, 0.9539, 0.2543], ["O", 0.5741, 0.0912, 0.6103], ["O", 0.3428, 0.3067, 0.8447], ["O", 0.6271, 0.8935, 0.9326], ["O", 0.775, 0.5966, 0.1673], ["Sc", 0.6517, 0.6813, 0.2845], ["O", 0.9096, 0.8948, 0.8159], ["Sc", 0.1576, 0.7555, 0.2581], ["Zr", 0.5829, 0.9363, 0.1281], ["O", 0.7911, 0.1082, 0.5181], ["O", 0.3862, 0.5184, 0.086], ["O", 0.959, 0.0918, 0.9741], ["O", 0.1323, 0.1611, 0.7957], ["Sc", 0.1947, 0.3995, 0.7785], ["Sc", 0.9604, 0.2653, 0.86], ["O", 0.2092, 0.9395, 0.2694], ["Sc", 0.8061, 0.9759, 0.9457], ["Sc", 0.8323, 0.2205, 0.3689], ["Sc", 0.3675, 0.4791, 0.2585], ["O", 0.1756, 0.1941, 0.1475], ["Sc", 0.3061, 0.2779, 0.4472], ["Sc", 0.1565, 0.6699, 0.9036], ["O", 0.5408, 0.7992, 0.4672], ["Sc", 0.0848, 0.985, 0.3923], ["O", 0.9832, 0.5484, 0.4918], ["O", 0.4783, 0.0539, 0.2388], ["Sc", 0.6438, 0.4581, 0.7295], ["Sc", 0.584, 0.7139, 0.9301], ["O", 0.9319, 0.3468, 0.2455], ["O", 0.7234, 0.3672, 0.5638], ["O", 0.6925, 0.3396, 0.3033], ["O", 0.2819, 0.5479, 0.8311], ["Sc", 0.5568, 0.2182, 0.1982], ["Sc", 0.4293, 0.208, 0.7062], ["O", 0.8539, 0.3005, 0.0212], ["O", 0.1745, 0.1462, 0.4439], ["Sc", 0.139, 0.7759, 0.6274], ["O", 0.5636, 0.7607, 0.7438], ["Sc", 0.0005, 0.2084, 0.1319], ["Sc", 0.5743, 0.4001, 0.443], ["Zr", 0.0835, 0.188, 0.608], ["Sc", 0.2382, 0.2152, 0.9717], ["Sc", 0.9156, 0.7034, 0.7778], ["Sc", 0.4556, 0.3956, 0.9686], ["O", 0.7967, 0.3403, 0.7872], ["O", 0.9562, 0.1007, 0.2757], ["O", 0.4031, 0.909, 0.0758], ["O", 0.2276, 0.4253, 0.3671], ["Sc", 0.3036, 0.0476, 0.1647], ["O", 0.7611, 0.6669, 0.4309], ["O", 0.561, 0.7332, 0.1167], ["Sc", 0.0733, 0.999, 0.8542], ["O", 0.9814, 0.8287, 0.2457], ["O", 0.8922, 0.9169, 0.4307], ["O", 0.6705, 0.8698, 0.2852], ["O", 0.7083, 0.096, 0.3082], ["Sc", 0.4121, 0.6822, 0.4569], ["O", 0.4459, 0.3184, 0.3168], ["O", 0.81, 0.8649, 0.0891], ["O", 0.5187, 0.5554, 0.35], ["O", 0.964, 0.3016, 0.4916], ["Zr", 0.7304, 0.1931, 0.6668], ["O", 0.6671, 0.0977, 0.0647], ["O", 0.9728, 0.6688, 0.9523], ["Sc", 0.7779, 0.4126, 0.1549], ["O", 0.1806, 0.8418, 0.8125], ["O", 0.7125, 0.0862, 0.8204], ["O", 0.6178, 0.3559, 0.0624], ["O", 0.0314, 0.6061, 0.2571], ["O", 0.4619, 0.3056, 0.5508]]}, "run_times": ["r²SCAN and HSE06 on the channel's crystal in our DFT code (8 atoms): 26 s on 16 vCPUs (Intel Xeon).", "melt, quench and vibrations of the glass with PET-MAD, 6 runs (102 atoms): 2,577 to 2,705 s each on 4 vCPUs (AMD EPYC).", "r²SCAN relaxation of the glass in our DFT code, 6 runs (102 atoms): 102 to 229 s each on 16 vCPUs (AMD EPYC, Intel Xeon).", "levels of the glass in our DFT code, once with HSE06 and twice with dielectric-dependent PBE0, 6 runs (102 atoms): 208 to 728 s each on 16 vCPUs (AMD EPYC, Intel Xeon).", "melt and quench of the insulator on the channel with PET-MAD, 10 runs (224 atoms): 572 to 1,196 s each on 16 vCPUs (AMD EPYC, Intel Xeon).", "r²SCAN relaxation of the stack in our DFT code, 10 runs (224 atoms): 102 to 228 s each on 16 vCPUs (AMD EPYC, Intel Xeon)."]}